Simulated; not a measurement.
{"formula": "AcFeHfO5", "space_group": "C2/c", "property": "relaxed structure and formation energy", "method": {"name": "r²SCAN+U (U = 2.5 eV on Fe)", "program": "dft", "known_error": "On oxides and halides with a U in our tests, it missed measured formation enthalpies by 0.03 eV per atom and volumes by 1% on average."}, "notes": ["A learned potential took the relaxation's first steps, and DFT finished it. No distortion of lower symmetry was looked for, except any that an order of spins or orbitals brings, so the crystal may be unstable against one.", "The values with spin–orbit coupling rest on a further run, with no atom moved and the spins started along c. All the others leave it out.", "The hull is built from a list of measured and predicted phases of these elements, in the same method. Most of those were relaxed by a learned potential and then loosely by DFT, which in a few left the potential's cell as it was.", "The energies of the metals with a U, and of O₂, F₂ and Cl₂, each have a shift that is fitted to measured formation enthalpies.", "A label such as O1 counts that element's sites, in the structure's order.", "Our list of phases has no other structure of this formula, so none was compared.", "Actinium has no stable isotope, so this crystal is radioactive.", "Its gap is called direct or indirect in the zone of the magnetic cell, which is twice as large as the crystal's primitive cell and folds its bands.", "In our tests on oxides, the gap in r²SCAN with a U missed measured ones by 0.5 eV on average, and was about as often too wide as too narrow.", "r²SCAN+U can choose the wrong magnetic order, or give one to a crystal that really has none."], "structure": {"cell": {"a": 6.981, "b": 9.565, "c": 7.558, "beta": 112.05}, "sites": [["Fe", "4e", 0, 0.3169, 0.25], ["Ac", "4e", 0, 0.6687, 0.25], ["Hf", "4a", 0, 0, 0], ["O", "4e", 0, 0.9251, 0.25], ["O", "8f", 0.1043, 0.2035, 0.1019], ["O", "8f", 0.1873, 0.4423, 0.4199]], "relaxed_in": "r²SCAN+U (U = 2.5 eV on Fe)", "before_relaxation": {"source": "a calculated one from the Alexandria database", "space_group": "C2/c", "cell": {"a": 7.085, "b": 9.598, "c": 7.648, "beta": 112.98}, "sites": [["Fe", "4e", 0, 0.3171, 0.25], ["Ac", "4e", 0, 0.671, 0.25], ["Hf", "4a", 0, 0, 0], ["O", "4e", 0, 0.9271, 0.25], ["O", "8f", 0.1027, 0.2046, 0.1002], ["O", "8f", 0.189, 0.4452, 0.4156]]}}, "values": {"formation_energy_eV_per_atom": -3.189, "energy_above_hull_meV_per_atom": 55, "band_gap_eV": 3.3, "gap_is_direct": true, "least_direct_gap_eV": 3.3, "density_g_per_cm3": 7.69, "volume_Å3_per_atom": 14.62, "magnetic_order": "antiferromagnetic", "kind_of_order_is_decided_in_this_method": true, "net_moment_μB_per_formula_unit": 0.0, "formation_energy_with_spin_orbit_eV_per_atom": -3.185, "band_gap_with_spin_orbit_eV": 3.28, "dimensions_of_bonding": 3, "is_polar": false, "nearest_neighbours_Å": {"Fe–O": 1.88, "Hf–O": 2.02, "Ac–O": 2.45}, "neighbours": {"Fe": "4 O (2 at 1.88 and 2 at 1.89 Å) [FeO₄ tetrahedron, angles 101 to 117°]", "Ac": "9 O (7 at 2.45 to 2.76 and 2 at 3.39 Å) and 1 Fe at 3.37 Å [2 more O at 3.92 Å]", "Hf": "6 O (2 at 2.02, 2 at 2.11 and 2 at 2.12 Å) [HfO₆ octahedron, angles 84 to 96°]", "O1": "2 Hf at 2.02 Å (138° apart) and 1 Ac at 2.45 Å", "O2": "1 Fe at 1.89 Å, 1 Hf at 2.12 Å (Fe–O–Hf 126°) and 2 Ac at 2.58 and 2.76 Å", "O3": "1 Fe at 1.88 Å, 1 Hf at 2.11 Å (Fe–O–Hf 138°) and 2 Ac at 2.61 and 3.39 Å"}, "shortest_distances_of_other_pairs_Å": {"Fe–Hf": 3.57, "Ac–Hf": 3.66, "Hf–Hf": 3.78}, "lowest_mixture_of_other_formulas": [{"formula": "AcFeO3", "space_group": "R-3c", "share_of_atoms": 0.625, "formation_energy_eV_per_atom": -2.849, "structure_is_by_analogy": true}, {"formula": "HfO2", "space_group": "P2_1/c", "share_of_atoms": 0.375, "formation_energy_eV_per_atom": -3.9, "structure_is_from": "the Materials Project"}], "energy_above_that_mixture_meV_per_atom": 55}, "notes_on_the_results": {"notes": ["Through its 4 O, Fe shares edges with 3 Ac, and corners with 2 Ac and 4 Hf. Through its 9 O, Ac shares edges with 3 Fe, 4 Ac and 4 Hf, and corners with 2 Fe and 2 Hf. Through its 6 O, Hf shares edges with 4 Ac, and corners with 4 Fe, 2 Ac and 2 Hf (Hf–O–Hf 138°).", "The formation energy is relative to Fe's fitted energy, fcc Ac, hcp Hf and O₂'s fitted energy.", "Occupations of the d shells' natural orbitals, out of 1 for each spin, with U = 2.5 eV on Fe: Fe, majority 1.00 × 2, 0.99 × 3 and minority 0.22, 0.21, 0.20, 0.13, 0.11."]}, "run_times": {"relaxation_and_ground_state": ["The learned potential PET-OMat, first guess at the structure, which DFT may not use (16 atoms): 10 s on 4 vCPUs (AMD EPYC).", "r²SCAN+U single point, 9 runs (16 atoms): from 17 s (30 k-points, light settings) to 55 s (45 k-points, spin-polarised) on 4 vCPUs (Intel Xeon), summing to 5.9 min.", "r²SCAN+U single point, 10 runs (spin-polarised): from 17 s (16 atoms, 180 k-points) to 91 s (32 atoms, 90 k-points) on 16 vCPUs, summing to 5.5 min.", "r²SCAN+U relaxation (16 atoms, 45 k-points, spin-polarised, 8 steps): 43 s on 16 vCPUs (AMD EPYC).", "r²SCAN+U single point with band energies, 3 runs (32 atoms, spin-polarised): from 31 s (90 k-points, bands at 5 k-points) to 56 s (90 k-points, bands at 71 k-points) on 16 vCPUs, summing to 2.2 min.", "r²SCAN+U+SOC single point with band energies (32 atoms, 16 k-points, bands at 13 k-points): 8.7 min on 16 vCPUs (Intel Xeon).", "Together these used 4.9 vCPU-hours."]}}